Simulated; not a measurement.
{"material": "amorphous SiO₂/largely crystalline HfO₂ with an oxide layer of 75% La and 25% Tc", "family": "dipole layers between amorphous silica and largely crystalline hafnia", "design": {"dopant": "La", "codopant": "Tc", "share": 25}, "added_cations_1e14_per_cm2": {"La": 5.44, "Tc": 1.81}, "method": "Learned potentials made this structure. NEP89 quenched the two films, and PET-MAD relaxed them, and then, with every mass set to 25 u, melted the middle of the stack at 5000 K, held it at 3200 K for 4.5 ps, cooled it to 1400 K in 9 ps and then to 100 K, and relaxed it. r²SCAN at 500 eV (PAW, Γ point, dipole correction) then relaxed it for up to 12 steps, towards 0.12 eV/Å. Atoms tagged 0 stayed where the potentials put them, and those tagged 2 moved as one body. The undoped stacks' and crystalline oxides' values were calculated beforehand in the DFT code, with the same PAW files. A threshold shift is the vacuum step of a blank, which is the same stack with a layer of HfO₂, less this stack's. In trials with Tc alone, no chain of bonds joined the silica to the hafnia in 8 of 11 cells. The shift of such a cell is that of two separate faces with the oxide between them, and not of a bonded gate stack.", "check_against_measurements": "This method missed its check: for six elements, differences between mean shifts were 0.32 V off, where 0.25 was allowed and predicting no change gives 0.44. That supports a large change's direction, and not its size. The other quantities are unchecked. No measured shift was compared for Tc.", "limits": "There is no silicon channel, gate metal or fixed charge, and the layer was put at the interface by hand. The potentials have no explicit long-range electrostatics. PET-MAD's energies favour large dipoles more than r²SCAN's do, so it probably exaggerates differences between layers. The slab's free faces can set its gap. The melt's height is fixed by an assumed volume for each oxide, which the added thickness mostly repeats.", "note": "This is one small glass. Its step scatters from glass to glass by 0.6 to 1.2 V, depending on the layer, so only the mean of many is a prediction. A state's shares are as the DFT code divides it among the atoms, and another division would give other shares.", "zero_of_the_shifts": "The blank only adds HfO₂ to HfO₂, which should shift nothing, yet its vacuum step lies 0.26 ± 0.05 V from that of the stack with no layer, for an unknown cause. So the zero of these shifts is unsure by about that much, and those from the blank were mostly more negative than the measured ones.", "threshold_shift_of_all_cells_V": {"mean": -0.511, "standard_error": 0.071, "cells": 113, "mean_from_the_stack_with_no_layer": -0.247}, "r2SCAN": {"vacuum_step_hafnia_less_silica_eV": 0.176, "slab_gap_eV": 0.679, "highest_filled_state_shares": {"O": 0.95, "Si": 0.0, "Hf": 0.05, "Tc": 0.0, "La": 0.0}, "lowest_empty_state_shares": {"O": 0.48, "Si": 0.0, "Hf": 0.02, "Tc": 0.49, "La": 0.01}, "threshold_shift_V": -1.142, "largest_force_left_eV_per_angstrom": 0.298, "dopants": {"La": {"effective_coordination_number": 5.25, "oxygen_bond_angstrom": 2.404, "share_of_its_oxygens_on_Si": 0.39, "share_of_its_oxygens_on_Hf": 0.64}, "Tc": {"effective_coordination_number": 3.93, "oxygen_bond_angstrom": 1.721, "share_of_its_oxygens_on_Si": 0.0, "share_of_its_oxygens_on_Hf": 0.62}}, "Si_O_Si_bridges": 42, "oxygens_on_one_Si": 12, "O_O_bonds": 0}, "HSE06_on_that_structure": {"vacuum_step_hafnia_less_silica_eV": 0.192, "slab_gap_eV": 1.538}, "structure_from_the_learned_potentials": {"cell_angstrom": [10.5, 10.5, 30.0], "elements": "O Si Si Si O O O Si O O O O O O O Si O O Si Si O O Si O O Si O O Si O Si O Si O Si O O O Si O O O O O Si Si O O O Si O O O O Si O O Si O O O O O Si O Si O Si Si Si O O O O Hf O O O Hf Hf O Hf O Hf Hf O O Hf O O O O Hf O O O O Hf Hf O O O Hf O O Hf O O O O Hf O Hf Hf O O Hf Hf Hf O O O O O O O O O Hf O O Hf Hf Hf Hf O O O O Hf O O O O Tc O O O O O O O O O La O La La La O O O O La O O La Tc", "tags": "000101011001010100111011011100010111100000010000100101010111101011000101121212111112222212121112122222221121222112121211212212111121221211222111111111111111111111111111", "positions_angstrom": [[7.743, 0.365, 5.549], [9.655, 6.299, 8.168], [7.18, 1.645, 6.424], [8.4, 6.331, 11.021], [1.966, 5.513, 5.751], [2.919, 3.94, 9.762], [10.245, 7.582, 7.383], [2.459, 9.262, 10.329], [2.458, 1.9, 16.774], [6.762, 8.245, 5.355], [7.498, 1.3, 8.002], [9.181, 10.48, 14.463], [8.402, 5.485, 7.517], [5.793, 8.035, 11.546], [0.429, 5.288, 8.089], [0.252, 10.373, 14.061], [3.124, 0.401, 6.775], [3.268, 7.054, 7.513], [9.893, 5.197, 13.153], [3.421, 3.048, 11.068], [3.475, 0.143, 14.104], [9.973, 4.476, 5.798], [5.442, 6.553, 11.012], [4.711, 5.774, 12.196], [5.882, 6.712, 7.342], [2.174, 7.459, 19.618], [6.871, 5.82, 10.713], [6.837, 9.974, 10.116], [1.796, 0.036, 7.645], [5.55, 1.588, 6.225], [4.544, 6.226, 8.1], [2.216, 7.771, 13.948], [3.195, 3.532, 8.192], [9.241, 6.636, 9.68], [0.929, 2.619, 12.551], [0.883, 1.252, 13.439], [0.088, 3.735, 13.342], [1.057, 1.199, 8.54], [6.973, 10.341, 8.551], [4.412, 6.795, 5.215], [4.245, 4.676, 7.718], [9.366, 8.758, 5.363], [4.045, 2.17, 8.301], [4.91, 3.12, 11.609], [7.913, 9.271, 5.944], [8.308, 4.665, 6.12], [7.144, 5.593, 5.316], [2.264, 9.379, 8.691], [2.869, 1.591, 10.586], [2.872, 6.86, 5.936], [5.365, 10.351, 8.193], [4.595, 6.583, 9.658], [7.734, 9.245, 7.592], [4.019, 9.636, 10.671], [6.051, 6.814, 5.73], [0.372, 2.239, 11.047], [7.751, 3.126, 6.094], [5.578, 9.628, 11.184], [0.232, 9.107, 12.99], [0.533, 6.325, 12.749], [2.022, 7.957, 11.256], [1.903, 3.441, 7.18], [8.927, 4.989, 11.834], [0.908, 4.65, 6.657], [0.034, 7.497, 16.119], [1.197, 7.837, 12.684], [0.64, 10.018, 6.674], [0.274, 8.526, 6.183], [4.538, 0.976, 7.343], [1.332, 1.256, 10.169], [1.712, 7.989, 5.545], [8.469, 7.55, 12.028], [3.345, 3.076, 19.447], [2.212, 5.909, 22.964], [9.968, 2.29, 20.65], [10.185, 2.414, 22.757], [7.67, 7.775, 15.882], [2.213, 9.41, 22.966], [1.76, 4.323, 19.384], [9.77, 5.926, 20.609], [3.66, 0.723, 20.694], [6.717, 2.474, 16.684], [6.004, 2.259, 18.928], [3.679, 9.408, 24.364], [6.343, 0.666, 23.262], [7.458, 2.417, 22.965], [4.93, 5.915, 22.78], [6.343, 7.664, 23.262], [7.583, 4.095, 17.383], [4.974, 0.662, 24.737], [8.339, 9.237, 18.955], [7.789, 4.166, 24.781], [7.07, 7.722, 19.503], [6.072, 3.994, 21.014], [8.778, 0.516, 20.811], [7.456, 9.415, 22.967], [1.004, 9.937, 15.445], [3.678, 2.408, 24.364], [8.935, 2.414, 24.345], [10.228, 7.664, 24.711], [7.787, 0.667, 24.78], [10.184, 5.913, 22.757], [3.678, 5.909, 24.362], [4.93, 9.414, 22.781], [8.099, 5.926, 19.263], [5.735, 7.074, 16.145], [2.53, 7.658, 24.78], [8.812, 7.702, 20.864], [2.531, 4.159, 24.78], [4.974, 7.66, 24.737], [1.099, 0.659, 23.245], [3.652, 3.267, 14.621], [9.942, 9.415, 20.521], [1.099, 4.159, 23.242], [3.11, 8.703, 20.045], [2.53, 0.658, 24.785], [4.808, 2.406, 20.619], [8.935, 5.913, 24.344], [7.324, 0.59, 19.344], [0.903, 4.207, 21.135], [10.229, 4.16, 24.713], [5.991, 7.833, 21.123], [10.226, 0.664, 24.712], [4.974, 4.162, 24.738], [2.807, 5.994, 19.739], [4.931, 2.416, 22.781], [6.143, 0.718, 21.104], [6.038, 10.336, 12.536], [4.755, 9.514, 20.739], [0.885, 7.587, 20.719], [2.213, 2.408, 22.966], [7.404, 3.997, 19.501], [1.098, 7.66, 23.242], [8.934, 9.413, 24.344], [1.894, 8.126, 16.134], [7.458, 5.914, 22.965], [9.007, 5.431, 14.444], [4.96, 1.296, 16.155], [7.789, 7.663, 24.779], [6.343, 4.164, 23.263], [10.184, 9.414, 22.757], [8.489, 2.336, 19.238], [0.801, 0.626, 21.094], [5.864, 9.547, 19.082], [4.334, 10.324, 15.493], [0.25, 9.887, 18.732], [5.556, 9.085, 15.209], [5.991, 6.824, 18.036], [0.693, 2.541, 19.074], [0.139, 5.476, 18.812], [7.628, 0.786, 17.222], [3.297, 9.732, 16.772], [8.865, 4.12, 20.921], [2.368, 3.389, 12.329], [9.307, 9.604, 16.793], [4.846, 3.706, 17.025], [6.493, 4.036, 13.067], [2.115, 0.664, 19.019], [3.378, 5.714, 13.985], [3.684, 7.108, 15.902], [1.255, 10.266, 10.787], [6.872, 2.734, 14.784], [2.26, 4.627, 16.553], [9.144, 5.81, 16.747], [1.845, 7.764, 18.065], [5.667, 5.62, 14.789], [7.622, 8.951, 13.525], [3.333, 3.293, 16.308]]}, "structure_after_r2SCAN": {"cell_angstrom": [10.5, 10.5, 30.0], "elements": "O Si Si Si O O O Si O O O O O O O Si O O Si Si O O Si O O Si O O Si O Si O Si O Si O O O Si O O O O O Si Si O O O Si O O O O Si O O Si O O O O O Si O Si O Si Si Si O O O O Hf O O O Hf Hf O Hf O Hf Hf O O Hf O O O O Hf O O O O Hf Hf O O O Hf O O Hf O O O O Hf O Hf Hf O O Hf Hf Hf O O O O O O O O O Hf O O Hf Hf Hf Hf O O O O Hf O O O O Tc O O O O O O O O O La O La La La O O O O La O O La Tc", "tags": "000101011001010100111011011100010111100000010000100101010111101011000101121212111112222212121112122222221121222112121211212212111121221211222111111111111111111111111111", "positions_angstrom": [[7.743, 0.365, 5.549], [9.655, 6.299, 8.168], [7.18, 1.645, 6.424], [8.433, 6.263, 10.934], [1.966, 5.513, 5.751], [2.912, 3.935, 9.756], [10.245, 7.582, 7.383], [2.432, 9.231, 10.312], [2.726, 1.499, 16.745], [6.762, 8.245, 5.355], [7.498, 1.3, 8.002], [9.157, 10.384, 14.358], [8.402, 5.485, 7.517], [5.931, 8.059, 11.409], [0.429, 5.288, 8.089], [0.234, 10.305, 13.983], [3.124, 0.401, 6.775], [3.268, 7.054, 7.513], [9.86, 5.155, 13.022], [3.412, 3.03, 11.057], [3.298, -0.015, 13.379], [9.973, 4.476, 5.798], [5.518, 6.57, 10.948], [4.854, 5.828, 12.174], [5.882, 6.712, 7.342], [2.018, 7.475, 19.442], [6.911, 5.8, 10.573], [6.81, 10.085, 10.146], [1.796, 0.036, 7.645], [5.55, 1.588, 6.225], [4.544, 6.226, 8.1], [2.302, 7.697, 13.77], [3.195, 3.532, 8.192], [9.269, 6.72, 9.646], [0.903, 2.589, 12.538], [0.829, 1.219, 13.406], [0.07, 3.719, 13.32], [1.057, 1.199, 8.54], [6.973, 10.341, 8.551], [4.412, 6.795, 5.215], [4.245, 4.676, 7.718], [9.366, 8.758, 5.363], [4.045, 2.17, 8.301], [4.882, 3.126, 11.622], [7.913, 9.271, 5.944], [8.308, 4.665, 6.12], [7.144, 5.593, 5.316], [2.264, 9.379, 8.691], [2.869, 1.575, 10.565], [2.872, 6.86, 5.936], [5.365, 10.351, 8.193], [4.591, 6.592, 9.648], [7.734, 9.245, 7.592], [3.999, 9.573, 10.65], [6.051, 6.814, 5.73], [0.356, 2.223, 11.025], [7.751, 3.126, 6.094], [5.544, 9.623, 11.159], [0.246, 9.038, 12.911], [0.533, 6.264, 12.692], [1.963, 7.887, 11.131], [1.903, 3.441, 7.18], [9.018, 4.885, 11.62], [0.908, 4.65, 6.657], [0.097, 7.268, 15.828], [1.204, 7.771, 12.59], [0.64, 10.018, 6.674], [0.274, 8.526, 6.183], [4.538, 0.976, 7.343], [1.328, 1.242, 10.167], [1.712, 7.989, 5.545], [8.508, 7.39, 12.034], [3.26, 3.062, 19.047], [2.034, 5.894, 22.745], [9.804, 2.267, 20.444], [10.007, 2.399, 22.538], [7.591, 7.697, 15.776], [2.035, 9.395, 22.748], [1.623, 4.306, 19.16], [9.6, 5.878, 20.413], [3.502, 0.727, 20.495], [6.665, 2.348, 16.398], [5.867, 2.185, 18.661], [3.5, 9.394, 24.145], [6.165, 0.651, 23.044], [7.28, 2.402, 22.746], [4.752, 5.9, 22.561], [6.165, 7.648, 23.044], [7.52, 3.955, 17.125], [4.795, 0.648, 24.518], [8.16, 9.166, 18.779], [7.611, 4.151, 24.562], [6.873, 7.656, 19.286], [5.898, 3.962, 20.741], [8.585, 0.482, 20.617], [7.277, 9.4, 22.749], [0.971, 9.856, 15.363], [3.5, 2.393, 24.146], [8.757, 2.399, 24.126], [10.05, 7.649, 24.493], [7.609, 0.652, 24.561], [10.006, 5.898, 22.538], [3.499, 5.894, 24.143], [4.752, 9.399, 22.562], [7.962, 5.882, 18.987], [5.61, 6.93, 15.95], [2.352, 7.643, 24.562], [8.602, 7.63, 20.68], [2.352, 4.144, 24.561], [4.796, 7.645, 24.519], [0.921, 0.644, 23.026], [3.058, 3.286, 14.774], [9.708, 9.357, 20.376], [0.92, 4.144, 23.024], [2.928, 8.7, 19.961], [2.352, 0.643, 24.566], [4.669, 2.373, 20.356], [8.757, 5.898, 24.126], [7.171, 0.536, 19.13], [0.716, 4.191, 20.912], [10.051, 4.146, 24.494], [5.815, 7.807, 20.902], [10.048, 0.648, 24.494], [4.796, 4.147, 24.52], [2.629, 6.002, 19.527], [4.753, 2.401, 22.563], [5.976, 0.711, 20.865], [5.83, 10.291, 12.595], [4.612, 9.502, 20.541], [0.696, 7.567, 20.495], [2.035, 2.392, 22.748], [7.254, 3.952, 19.248], [0.92, 7.645, 23.024], [8.756, 9.398, 24.126], [1.894, 8.01, 15.937], [7.279, 5.899, 22.747], [8.814, 5.379, 14.189], [5.174, 1.016, 15.208], [7.61, 7.648, 24.56], [6.165, 4.15, 23.044], [10.006, 9.398, 22.538], [8.342, 2.283, 19.029], [0.604, 0.593, 20.892], [5.693, 9.496, 18.858], [4.443, 10.112, 14.538], [0.052, 9.798, 18.588], [5.394, 8.556, 14.512], [5.787, 6.718, 17.84], [0.564, 2.495, 18.89], [-0.002, 5.464, 18.602], [7.548, 0.686, 17.006], [3.511, 9.572, 15.885], [8.674, 4.089, 20.687], [2.337, 3.371, 12.292], [9.241, 9.506, 16.708], [4.804, 3.51, 16.723], [6.643, 4.052, 12.987], [1.915, 0.557, 18.913], [3.331, 5.538, 13.789], [3.541, 6.765, 15.792], [1.251, 10.254, 10.782], [7.097, 2.645, 14.56], [1.956, 4.304, 16.964], [9.066, 5.713, 16.59], [1.811, 7.92, 17.884], [5.609, 5.38, 14.72], [7.662, 8.796, 13.503], [3.148, 3.127, 16.476]]}, "run_times": ["melt and quench of 2 cells with the learned potential PET-MAD, 64 runs (168 atoms): 2,134 to 11,784 s each on 4 vCPUs (AMD EPYC, Intel Xeon).", "r²SCAN relaxation, 128 runs (168 atoms): 155 to 1,141 s each on 16 vCPUs (AMD EPYC, Intel Xeon).", "HSE06 single point, 4 runs (168 atoms): 984 to 2,833 s each on 16 vCPUs (AMD EPYC, Intel Xeon)."]}